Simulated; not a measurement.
{"formula": "CaIrAsO6", "space_group": "P-31c", "property": "a calculation that gave no result", "of": {"calculation": "magnetocrystalline anisotropy", "settings": {"functional": "r2SCAN", "self-consistent": true}}, "method": {"name": "magnetocrystalline anisotropy, for the crystal as relaxed in r²SCAN", "program": "dft"}, "notes": ["The remaining notes are on the crystal's structure and ground state.", "With spin–orbit coupling a gap in r²SCAN is usually too narrow, so it needn't be nearer the real one than the gap without.", "The magnetic orders were compared without spin–orbit coupling, which is strong on Ir, and can change which is lowest.", "r²SCAN can choose the wrong magnetic order, or give one to a crystal that really has none."], "caution": "The crystal's structure or ground state is in some doubt; see the notes after the results.", "structure": {"cell": {"a": 5.041, "c": 10.016}, "sites": [["Ca", "2b", 0, 0, 0], ["Ir", "2c", "1/3", "2/3", 0.25], ["As", "2d", "2/3", "1/3", 0.25], ["O", "12i", 0.017, 0.3803, 0.6464]], "relaxed_in": "r²SCAN", "starting_structure": "a calculated one from the Alexandria database"}, "ground_state": {"method": "r²SCAN", "program": "dft", "energy_above_hull_meV_per_atom": 50, "magnetic_order": "antiferromagnetic", "kind_of_order_is_decided_in_this_method": false}, "notes_on_the_results": {"notes": ["The anisotropy is not settled, since with spin–orbit coupling it is left with under 0.1 eV of gap. The finest k-mesh has 75 points, with a smearing of 0.05 eV.", "The remaining notes are on the crystal's structure and ground state.", "The magnetic order is undecided, since the lowest states are too close to rank with confidence.", "Without a U, the gap in r²SCAN of a compound with moments on an open d shell can be several times too narrow.", "By the formula's charges, its Ir has four 5d electrons, and in an octahedron spin–orbit coupling usually leaves such an ion with no moment (J = 0). So the real crystal may well have no moments on Ir, and no order of them. In our tests K₂OsBr₆ and Ba₂YIrO₆ kept their moments even with the coupling, though both are really non-magnetic (Warzanowski et al., doi:10.1103/PhysRevB.108.125120, 2023; and Hammerath et al., arXiv:1707.06027, 2017)."]}, "run_times": {"this_calculation": ["r²SCAN single point with force-theorem magnetic anisotropy, stopped by an error (18 atoms, 75 k-points, spin-polarised): 37 s on 16 vCPUs (AMD EPYC).", "r²SCAN single point (18 atoms, 75 k-points, spin-polarised): 30 s on 4 vCPUs (AMD EPYC).", "pymatgen, Ewald sums of magnetic dipoles: 1 s on 4 vCPUs (AMD EPYC).", "r²SCAN+SOC single point (18 atoms, 75 k-points): 83 s on 16 vCPUs (AMD EPYC).", "Together these used 34 vCPU-minutes."]}}